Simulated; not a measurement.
{"formula": "Ag2HgSiTe2Se2", "space_group": "Fmm2", "property": "surface energy and band edges", "of": {"face": "(1 0 1)", "terminations": ["half a plane of Se, with Si at 2.29 Å beneath it as cut", "half a plane of Se, with 2 Te at 0.27 Å beneath it as cut"]}, "method": {"name": "r²SCAN+rVV10 on a slab", "program": "dft"}, "notes": ["The cut leaves half of one plane on each side, and a face that ends in a whole plane can have very different values.", "The cut breaks 3.1 Ag–Te (2.76 Å), 2.3 Hg–Se (2.85 Å), 1.5 Ag–Se (2.61 Å) and 0.8 Si–Se (2.29 Å) bonds per nm², for the two new faces together.", "The slab's two sides differ, so its energy and stress are their means, and any pair of numbers is in the order of the terminations.", "The slab is bare and stoichiometric. A learned potential (PET-OMat) chose its cut.", "The values leave out spin–orbit coupling.", "The remaining notes are on the crystal's structure and ground state.", "r²SCAN+rVV10 puts Cu's and Ag's filled d levels too high, so such a compound's gap is typically 0.6 to 1.1 eV too narrow, and can close."], "caution": "Some of these results are doubtful; see the notes after them.", "values": {"mean_surface_energy_J_per_m2": null, "ionisation_energy_eV": null, "electron_affinity_eV": null}, "structure": {"cell": {"a": 8.542, "b": 8.739, "c": 12.099}, "sites": [["Ag", "8b", 0.25, 0.25, 0], ["Hg", "4a", 0, 0, 0.2464], ["Si", "4a", 0, 0, 0.7229], ["Te", "8c", 0, 0.2215, 0.8571], ["Se", "8d", 0.2218, 0, 0.617]], "relaxed_in": "r²SCAN+rVV10", "starting_structure": "a calculated one from the Open Quantum Materials Database", "slab": {"atoms": 80, "thickness_A": 17.4, "surface_cell": {"a": 8.74, "b": 14.81, "gamma": 90.0}}}, "ground_state": {"method": "r²SCAN+rVV10", "program": "dft", "energy_above_hull_meV_per_atom": 77, "magnetic_order": "none"}, "notes_on_the_results": {"notes": ["As cut, the slab seems to have an electric field inside, from a polar cut or from charge that passes between its sides, and it wasn't relaxed. Another termination of this face needn't have one. Such a field tilts a slab's levels, and makes its energy depend on its thickness. So its figures are unreliable, and none is given as a value."], "on_the_method": {"known_error": "None applies, since it gives no value."}}, "run_times": {"this_property": ["The learned potential PET-OMat, first guess at the structure, which DFT may not use (8 atoms): 10 s on 4 vCPUs (AMD EPYC).", "The learned potential PET-OMat, screening and relaxations of candidate slabs, 4 runs (at most 128 atoms): from 74 s (1 face) to 5.7 min (13 faces) on 16 vCPUs, summing to 10 min.", "r²SCAN+rVV10 single point, 25 runs: from 22 s (16 atoms, 90 k-points) to 6.5 min (96 atoms, 25 k-points, cell with vacuum) on 16 vCPUs (AMD EPYC), summing to 45 min.", "r²SCAN+rVV10 single point, 5 runs: from 30 s (8 atoms, 150 k-points) to 72 s (16 atoms, 80 k-points) on 4 vCPUs (AMD EPYC), summing to 3.8 min.", "r²SCAN+rVV10 relaxation in a fixed cell, 5 runs (cell with vacuum): from 39 s (24 atoms, 9 k-points, 7 steps) to 2.2 min (48 atoms, 8 k-points, 7 steps) on 16 vCPUs (AMD EPYC), summing to 6.7 min.", "r²SCAN+rVV10 single point with band energies, 2 runs (cell with vacuum): 82 s (40 atoms, 16 k-points, bands at 16 k-points) and 2.5 min (48 atoms, 15 k-points, bands at 17 k-points) on 16 vCPUs (AMD EPYC).", "r²SCAN+rVV10 single point with band energies (8 atoms, 75 k-points, bands at 1 k-point): 14 s on 4 vCPUs (AMD EPYC).", "HSE06 single point with band energies, 2 runs (8 atoms, 75 k-points): 40 s (bands at 4 k-points) and 41 s (bands at 3 k-points) on 16 vCPUs (AMD EPYC).", "HSE06 single point (8 atoms, 75 k-points): 89 s on 16 vCPUs (AMD EPYC).", "HSE06 single point (24 atoms, 6 k-points, cell with vacuum): 91 s on 16 vCPUs (AMD EPYC).", "Together these used 19 vCPU-hours.", "These runs were for 6 cuts of its faces together."]}}